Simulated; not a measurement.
{"formula": "GdAgGe", "space_group": "P-62m", "property": "relaxed structure and ground state", "method": {"name": "PBEsol", "program": "dft", "in_general": "The crystal is relaxed with density functional theory in a plane-wave PAW code, using PBEsol, a GGA functional, with spin. DFT starts from a learned potential's guess (PET-MAD or PET-OMat) where that lies near the starting structure, and from the starting structure too where the guess goes far. A few collinear magnetic orders are tried wherever a moment survives, and the relaxation keeps the starting symmetry unless such an order lowers it. All this is at 0 K, for perfectly ordered crystals, without zero-point energy, spin–orbit coupling, a Hubbard U or long-range dispersion forces."}, "values": {"volume_Å3_per_atom": 20.34, "density_g_per_cm3": 9.19, "formation_energy_eV_per_atom": -0.702, "band_gap_eV": 0.0, "magnetic_order": "antiferromagnetic", "net_spin_moment_μB_per_formula_unit": 0.0, "largest_atomic_spin_moment_μB": 6.98}, "structure": {"cell": {"a": 7.086, "c": 4.21}, "sites": [["Gd", "3f", 0.4172, 0, 0], ["Ag", "3g", 0.7512, 0, 0.5], ["Ge", "1a", 0, 0, 0], ["Ge", "2d", "1/3", "2/3", 0.5]], "relaxed_in": "PBEsol", "starting_structure": "a measured one from the Crystallography Open Database", "before_relaxation": {"space_group": "P-62m", "cell": {"a": 7.165, "c": 4.234}, "sites": [["Gd", "3f", 0.4167, 0, 0], ["Ag", "3g", 0.7513, 0, 0.5], ["Ge", "1a", 0, 0, 0], ["Ge", "2d", "1/3", "2/3", 0.5]]}}, "measured": ["Measured at an unlisted temperature: a = 7.165 Å and c = 4.234 Å (Gibson et al., Journal of Alloys and Compounds, 1996; COD 1509361). The relaxed volume is 2.8% smaller. In the measured cell, the relaxed fractional coordinates put every atom within 0.01 Å of its measured place."], "notes_on_the_results": {"notes": ["Relaxed GdAgGe: space group P-62m, 9 atoms in the primitive cell, 20.34 Å³ per atom, 9.19 g/cm³", "Neighbours: Gd has 5 Ge (1 at 2.96 and 4 at 2.99 Å), 6 Ag (2 at 3.17 and 4 at 3.33 Å) and 4 Gd at 3.69 Å. Ag has 4 Ge (2 at 2.71 and 2 at 2.75 Å), 2 Ag at 3.05 Å and 6 Gd (2 at 3.17 and 4 at 3.33 Å). Ge1 has 6 Ag at 2.75 Å and 3 Gd at 2.96 Å. Ge2 has 3 Ag at 2.71 Å and 6 Gd at 2.99 Å.", "Formation energy: −0.702 eV per atom, from hcp Gd (space group P6_3/mmc, antiferromagnetic in PBEsol, unlike the real metal), fcc Ag (space group Fm-3m) and Ge (space group Fd-3m).", "Magnetism: undecided, since the lowest states are too close to rank with confidence. One has a net moment of 7.0 μB per formula unit, and the results here are for another, which is antiferromagnetic, with no net moment. Spins are opposed in 1/3 of the Gd–Gd pairs at 3.69 Å and in none at 4.21 Å. The spins form (100) layers 1.0 to 2.6 Å apart, three up and three down. The moments within atomic spheres, whose radii are about 0.4 of each atom's shortest bond and so grow with it, are Gd ±6.97, Ge2 0.00 μB.", "This is the lowest state found from nine collinear starts. On the structure relaxed from parallel spins, rougher runs with fewer k-points give the states these energies in meV per Gd, by the share of Gd–Gd pairs that are opposed: this order (1/3 at 3.69 Å, none at 4.21 Å and 2/3 at 5.12 Å), −1.9; parallel, 0; 2/3 at 3.69 Å, none at 4.21 Å and 2/3 at 5.12 Å, +1.1; 2/3 at 3.69 Å, none at 4.21 Å and none at 5.12 Å, +1.9. With the full k-points, and relaxed only where that promised a gain, this state lies 2.6 meV per Gd below parallel spins. Relaxing this order promised next to no gain, so its structure is the one to which the parallel start relaxed. The list leaves out further states, from +2.8 up.", "Band gap (PBEsol): none, as the valence and conduction bands overlap, by at least 0.22 eV. The density of states at the Fermi level, averaged over about 0.1 eV, is 0.12 per eV per atom."]}, "run_times": {"this_calculation": ["PBEsol single point, 9 runs (spin-polarised): from 10 s (9 atoms, 96 k-points) to 27 s (9 atoms, 576 k-points) on 4 vCPUs (AMD EPYC), summing to 2.5 min.", "PBEsol single point, 8 runs (spin-polarised): from 16 s (18 atoms, 5×5×5 k-mesh, light settings) to 80 s (18 atoms, 288 k-points) on 16 vCPUs, summing to 4.6 min.", "PBEsol relaxation (9 atoms, 225 k-points, spin-polarised, 7 steps): 28 s on 4 vCPUs (AMD EPYC).", "PBEsol single point with band energies, 2 runs (18 atoms, 288 k-points, spin-polarised): 2.1 min (bands at 182 k-points) and 2.1 min (bands at 30 k-points) on 16 vCPUs (AMD EPYC).", "Together these used 2.5 vCPU-hours."]}}